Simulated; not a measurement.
{"formula": "La2ZnSi", "space_group": "P2_1/m", "property": "a calculation that gave no result", "of": {"calculation": "the spins' linear response", "settings": {"transition": "Curie", "functional": "r2SCAN"}}, "method": {"name": "the spins' linear response, for the crystal as relaxed in r²SCAN", "program": "dft"}, "caution": "The crystal's structure or ground state is in some doubt; see the notes after the results.", "structure": {"cell": {"a": 6.169, "b": 4.18, "c": 8.824, "beta": 109.26}, "sites": [["La", "2e", 0.2085, 0.25, 0.4182], ["La", "2e", 0.7165, 0.25, 0.9379], ["Zn", "2e", 0.1706, 0.25, 0.7743], ["Si", "2e", 0.6425, 0.25, 0.292]], "relaxed_in": "r²SCAN", "starting_structure": "a calculated one from the Alexandria database"}, "ground_state": {"method": "r²SCAN", "program": "dft", "energy_above_hull_meV_per_atom": 15, "magnetic_order": "ferromagnetic", "kind_of_order_is_decided_in_this_method": false}, "notes_on_the_results": {"notes": ["The calculation in r²SCAN gave no ordering temperature. The response couldn't be completed, as happens where a moment dies on the finer mesh or the state is unstable, so there are no values.", "The remaining notes are on the crystal's structure and ground state.", "Learned potentials relaxed some other structures of this formula and put them higher, and DFT didn't calculate them, so one may still be lower.", "The magnetic order is undecided, since a rougher run with opposed spins, which are slight within the atomic spheres, ended near or below parallel spins and wasn't followed up. DFT often gives a metal weak moments that the real one lacks, so this one's may not be real."]}, "run_times": {"this_calculation": ["r²SCAN single point (8 atoms, 80 k-points, spin-polarised, light settings): 16 s on 4 vCPUs (AMD EPYC).", "r²SCAN single point with exchange couplings, stopped by an error (8 atoms, 432 k-points, spin-polarised): 71 s on 16 vCPUs (AMD EPYC).", "Together these used 20 vCPU-minutes."]}}